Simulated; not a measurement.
{"formula": "GdHBr2", "space_group": "P6_3/mmc", "property": "magnetic ordering temperature, exchange couplings and magnons", "method": {"name": "r²SCAN+rVV10 fit to collinear orders' energies, with a classical Monte Carlo", "program": "The DFT code and UppASD 6.0.2", "known_error": "Our tests had too few crystals with such spins to give its error."}, "notes": ["These values belong to the calculated collinear order, which may well not be the real one, and another order would have others.", "The couplings are from the energies of collinear orders, with the relaxed crystal held. 11 runs were made, in cells of up to 32 atoms. The k-meshes have 12 to 72 points.", "The model leaves out anisotropy, which can hold a collinear order against a small gain.", "The Curie–Weiss temperature is much rougher than an ordering temperature, and can have the wrong sign where couplings compete.", "A coupling's neighbours are the number of such pairs that an atom of its first site has, on average.", "With the same couplings, quantum spins S would have mean-field and Curie–Weiss temperatures (S + 1)/S times as large as these classical ones.", "The model leaves out the spins' dipolar energy, which matters where they order at a few kelvin.", "The remaining notes are on the crystal's structure and ground state.", "The gap of a halide in r²SCAN+rVV10 is typically 25 to 35% too narrow, by our tests.", "r²SCAN+rVV10 can choose the wrong magnetic order, or give one to a crystal that really has none."], "caution": "Some of these results are doubtful; see the notes after them.", "values": {"neel_temperature_K": null, "mean_field_temperature_K": null, "curie_weiss_temperature_K": -18, "model_keeps_the_order": false, "magnon_bandwidth_meV": null, "mean_spins_with_what_they_induce_μB": {"Gd": 7.0}, "chief_couplings": [{"pair": "Gd–Gd", "distance_Å": 3.86, "neighbours": 6, "spins": "67% opposed", "J_meV": -0.76}]}, "structure": {"cell": {"a": 3.863, "c": 13.978}, "sites": [["Gd", "2b", 0, 0, 0.25], ["H", "2c", "1/3", "2/3", 0.25], ["Br", "4f", "1/3", "2/3", 0.6127]], "relaxed_in": "r²SCAN+rVV10", "starting_structure": "a calculated one from the Open Quantum Materials Database"}, "ground_state": {"method": "r²SCAN+rVV10", "program": "dft", "energy_above_hull_meV_per_atom": 0, "magnetic_order": "antiferromagnetic"}, "notes_on_the_results": {"notes": ["They are fitted to E = −Σ J e·e over pairs of unit vectors, so a positive J favours parallel spins. There are 4 couplings, out to 7.7 Å, which take in those of longer bonds. Of the couplings, 3 are too small to tell from none, and taken as none. The fit misses the energies by 0.02 meV per spin, where those energies span 3.1 meV per spin.", "All of one atom's couplings add up to: Gd +1.52 meV. In such a sum each counts as positive where it favours this order. In the model, parallel spins lie 3.0 meV per spin above this order, with the structure held.", "Cooled in UppASD, the model ends in a spiral or canted state, 0.38 meV per spin below this order. That gain is 33.3% of the cooled state's energy. In that state the Gd–Gd pairs at 3.86 Å that are parallel in this order have a mean cosine of −0.50, and the Gd–Gd pairs at 3.86 Å that are opposed in this order have a mean cosine of −0.50.", "In a classical Monte Carlo (UppASD) the cooled state orders at 2.7 K, against 8.8 K in mean field. Since that state isn't the collinear order that was calculated, neither of its temperatures is given as a value. In one direction its order has next to no stiffness, since its layers or chains are hardly coupled or since couplings cancel, and a lone layer or chain of such spins never quite orders. So the Monte Carlo's figure is only an estimate: the temperature at which the order spreads across the finite sample that was simulated, or across one of its layers. Whether and where the real crystal orders would depend on its anisotropy and on quantum fluctuations, which are left out."]}, "run_times": {"this_property": ["r²SCAN+rVV10 single point, 6 runs (32 atoms, spin-polarised): from 8 s to 14 s (both of those: 18 k-points) on 16 vCPUs, summing to 68 s.", "r²SCAN+rVV10 single point, 5 runs (spin-polarised): from 20 s (8 atoms, 72 k-points) to 33 s (16 atoms, 24 k-points) on 4 vCPUs (Intel Xeon), summing to 2.1 min.", "UppASD, classical Heisenberg Monte Carlo temperature scan with the model's ground state (8 spins and 24 couplings per cell, supercells of some thousands of spins): 50 s on 16 vCPUs (AMD EPYC).", "Together these used 40 vCPU-minutes."]}}